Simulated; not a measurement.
{"material": "VSi₂ on GaAs(001)", "family": "semiconductors under one contact", "design": {"semiconductor": "GaAs", "face": "(001)", "contact": "VSi2"}, "name": "VSi₂ on GaAs(001)", "semiconductor": "GaAs", "semiconductor_face": "(001)", "contact": "VSi2", "contact_structure": "CrSi₂ type", "contact_space_group": "P6_222", "spin": "none, so any magnetic order is left out", "terminating_element": null, "segregated_element": null, "method": "Periodic cells of alternating semiconductor and contact, each with two interfaces and its own orientation of the contact, which takes the strain. The learned potential PET-MAD chose each cell's endings and arrangement. Our DFT code then relaxed all but the semiconductor's middle in r²SCAN (PAW, 480 eV). A barrier joins r²SCAN's Fermi level to the bulk's HSE06 band edges through the electrostatic potential in that middle, with spin–orbit coupling in the valence edge. It and the interface energy are means of the cell's two interfaces. The interface energy is against the bulk semiconductor and the strained contact, whose strain energy is the learned potential's, at the chemical potentials given, which are in the middle of any range that is left free, and against the pure element for any added atoms. That with no reservoir has each cell at the potentials that favour it least, of those that the two crystals allow. A relaxation has settled once its forces are under 0.12 eV/Å and the next step promises under 0.03 eV, or once they are under 0.35 eV/Å and two steps have gained under 0.03 eV.", "check_against_measurements": {"summary": "The calculated electron barriers were compared with 84 published values, for cleanly laid metals and a few silicides on 16 semiconductors, and their difference between two semiconductors under one contact was 0.42 eV off (root mean square), or 0.38 eV without two partly finished cases. Diamond, SiC, GaN and ZnO were then set aside, as their barriers had been 0.6 to 1.2 eV off in separate checks of changing the contact, and on the other eleven it was 0.30 eV off, against 0.58 eV for predicting none, with barriers that were 0.16 eV too low on average, and nearly 0.4 eV on ZnS, ZnTe and CdTe. The difference between two contacts on one III–V crystal was worse than predicting none, and so was that between two nitrides or other such compounds on Si or Ge. On Ge, counting a later comparison, six of the seven contacts that were calculated under 0.35 eV measure 0.49 to 0.60. The ordered alloys, InAs, GaSb, AlSb, AlP, BP, BAs, BeTe, CdSe, the polar faces of CdS, compound contacts on any of these but Si and Ge, hole barriers, interface energies and the effect of changing the face are unchecked.", "properties": {"electron barrier": {"bar": "missed, with an error in a change of 0.42 eV, against a bar of 0.40 and 1.50 for predicting no change, once two partly finished cases are counted", "least_change_taken_as_resolved": "0.45 eV"}}, "failed": {"a barrier's change between two contacts on one III–V crystal": "an error in a change of 0.22 eV, against a bar of 0.40 and 0.17 for predicting no change", "a barrier's change between two nitrides or other such compounds on Si or Ge": "an error in a change of 0.36 eV, against a bar of 0.40 and 0.26 for predicting no change"}}, "notes": ["with one cell, the barrier is that of the arrangement found, and another search could give a different one", "arsenic's chemical potential is against its layers as r²SCAN relaxed them, which lie much further apart than in grey arsenic", "every interface is clean and at 0 K; the search lets the outer 3 to 4 Å of each crystal mix, which for a reactive metal can take up most or all of the contact, as that may be only 11 Å thick", "the search is short and can miss the lowest arrangement, and the barriers have no image lowering or band bending", "the k-mesh is shifted to leave out the zone's centre, so states at a band's very edge aren't sampled; a negative barrier means that the Fermi level lies in the band, and its size is rough", "VASP supplied the band edges' small steps from the k-mesh to the true extrema, and the spin–orbit shift"], "caution": "Some of these results are doubtful; see the notes after them.", "electron_barrier_eV": 0.53, "hole_barrier_eV": 0.7, "hse06_band_gap_eV": 1.23, "interface_energy_J_per_m2": 1.68, "interface_energy_with_no_reservoir_J_per_m2": 1.98, "values_are": "means over the cells", "cells_without_a_result": 0, "barrier_standard_error_eV": 0.14, "barrier_standard_error_is": "from the 0.14 eV by which such a contact's cells usually scatter", "chemical_potentials_against_the_elements_eV": {"Ga": -0.45, "As": -0.45, "V": -0.7, "Si": -0.35}, "cells": [{"contact_face": "(0001)", "contact_strains_percent": [6.2, 2.2], "area_angstrom2": 96.5, "formula": "As56Ga48Si90V45", "electron_barrier_eV": 0.53, "hole_barrier_eV": 0.7, "interface_energy_J_per_m2": 1.68, "rough_electron_barriers_at_the_semiconductors_upper_and_lower_faces_from_the_field_in_its_middle_eV": [0.45, 0.61], "k_mesh": [4, 2, 1], "largest_force_eV_per_angstrom": 0.056, "relaxation_settled": true, "thickest_mixed_layer_angstrom": 0.0, "contact_atoms": 135, "contact_atoms_over_3.6_angstrom_from_the_semiconductors": 106, "structure_from_the_learned_potential": {"lattice_angstrom": [[-8.019, 0.0, 0.0], [-4.01, -12.029, 0.0], [-0.016, -0.285, 43.676]], "species": ["V", "V", "Si", "Si", "V", "Si", "Si", "Si", "Si", "Si", "Si", "Si", "Si", "V", "V", "Si", "Si", "Si", "Si", "V", "Si", "Si", "V", "V", "V", "V", "Si", "Si", "Si", "Si", "As", "As", "As", "As", "As", "As", "As", "As", "Ga", "Ga", "Ga", "Ga", "Ga", "Ga", "As", "As", "As", "As", "As", "As", "Ga", "Ga", "Ga", "Ga", "Ga", "Ga", "As", "As", "As", "As", "As", "As", "Ga", "Ga", "Ga", "Ga", "Ga", "Ga", "As", "As", "As", "As", "As", "As", "Ga", "Ga", "Ga", "Ga", "Ga", "Ga", "As", "As", "As", "As", "As", "As", "Ga", "Ga", "Ga", "Ga", "Ga", "Ga", "As", "As", "As", "As", "As", "As", "Ga", "Ga", "Ga", "Ga", "Ga", "Ga", "As", "As", "As", "As", "As", "As", "Ga", "Ga", "Ga", "Ga", "Ga", "Ga", "As", "As", "As", "As", "As", "As", "Ga", "Ga", "Ga", "Ga", "Ga", "Ga", "As", "As", "As", "As", "As", "As", "Si", "Si", "Si", "Si", "V", "V", "Si", "Si", "Si", "V", "Si", "Si", "Si", "V", "V", "V", "V", "V", "V", "Si", "Si", "V", "Si", "Si", "Si", "Si", "Si", "Si", "Si", "Si", "Si", "Si", "Si", "Si", "Si", "Si", "Si", "Si", "Si", "Si", "V", "V", "V", "V", "V", "Si", "Si", "Si", "Si", "Si", "Si", "Si", "Si", "Si", "Si", "V", "V", "V", "V", "V", "V", "V", "V", "V", "V", "Si", "Si", "Si", "Si", "Si", "Si", "Si", "Si", "Si", "Si", "Si", "Si", "Si", "Si", "Si", "Si", "Si", "Si", "Si", "Si", "V", "V", "V", "V", "V", "Si", "Si", "Si", "Si", "Si", "Si", "Si", "Si", "Si", "Si", "V", "V", "V", "V", "V"], "cartesian_positions_angstrom": [[-8.007, -10.533, -15.843], [-4.005, -8.104, -15.837], [-9.348, -8.113, -15.825], [-6.669, -8.063, -15.826], [-8.016, -0.914, -15.81], [-2.642, -5.703, -15.811], [-5.363, -5.741, -15.813], [-5.337, -0.905, -15.81], [-2.645, -0.853, -15.804], [-10.701, -10.523, -15.805], [-6.634, -3.333, -15.794], [-1.368, -3.374, -15.793], [-5.333, -10.553, -15.802], [-8.007, -5.72, -15.786], [-3.999, -3.335, -15.77], [-9.357, -10.202, -13.83], [-6.662, -10.183, -13.824], [-6.634, -1.261, -13.803], [-1.368, -1.276, -13.795], [-4.0, -5.783, -13.772], [-10.645, -8.023, -13.762], [-5.374, -8.013, -13.762], [-4.003, -0.965, -13.741], [-8.011, -3.356, -13.714], [-8.015, -8.093, -13.712], [-4.0, -10.267, -13.71], [-9.386, -5.706, -13.693], [-6.629, -5.692, -13.689], [-5.337, -3.427, -13.625], [-2.671, -3.442, -13.611], [-5.935, -11.686, -12.231], [-10.078, -11.692, -12.214], [-4.0, -2.312, -11.621], [-8.017, -2.651, -11.414], [-4.011, -9.144, -11.388], [-8.021, -6.494, -11.35], [-4.006, -6.551, -11.363], [-8.024, -8.997, -11.316], [-6.007, -2.081, -10.082], [-2.005, -2.084, -10.075], [-10.044, -9.818, -9.967], [-6.002, -9.811, -9.967], [-5.955, -6.129, -9.882], [-2.064, -6.131, -9.875], [-6.018, -12.002, -8.678], [-10.01, -12.005, -8.675], [-5.999, -4.044, -8.576], [-2.016, -4.046, -8.571], [-10.021, -8.008, -8.332], [-6.013, -8.004, -8.333], [-12.025, -12.028, -7.198], [-8.013, -12.031, -7.185], [-8.016, -4.019, -7.139], [-4.009, -4.029, -7.111], [-4.008, -8.02, -6.962], [-8.017, -8.015, -6.966], [-8.019, -5.979, -5.644], [-8.019, -1.998, -5.726], [-4.01, -5.99, -5.634], [-4.009, -2.0, -5.717], [-8.018, -10.07, -5.666], [-4.009, -10.075, -5.668], [-6.015, -10.024, -4.253], [-6.015, -6.015, -4.253], [-10.024, -10.024, -4.253], [-10.024, -6.015, -4.253], [-2.005, -2.005, -4.253], [-6.015, -2.005, -4.253], [-6.015, -8.019, -2.835], [-6.015, -4.01, -2.835], [-10.024, -8.019, -2.835], [-2.005, -4.01, -2.835], [-2.005, 0.0, -2.835], [-6.015, 0.0, -2.835], [-4.01, -12.029, -1.418], [-4.01, -8.019, -1.418], [-8.019, -12.029, -1.418], [-8.019, -8.019, -1.418], [-8.019, -4.01, -1.418], [-4.01, -4.01, -1.418], [-4.01, -10.024, 0.0], [-4.01, -6.015, 0.0], [-8.019, -10.024, 0.0], [-8.019, -6.015, 0.0], [-8.019, -2.005, 0.0], [-4.01, -2.005, 0.0], [-6.015, -2.005, 1.418], [-10.024, -10.024, 1.418], [-2.005, -2.005, 1.418], [-6.015, -10.024, 1.418], [-6.015, -6.015, 1.418], [-2.005, -6.015, 1.418], [-10.024, -12.029, 2.835], [-10.024, -8.019, 2.835], [-6.015, -12.029, 2.835], [-6.015, -8.019, 2.835], [-6.015, -4.01, 2.835], [-2.005, -4.01, 2.835], [-4.01, -4.01, 4.253], [-8.019, -12.029, 4.253], [-8.019, -4.01, 4.253], [-4.01, -12.029, 4.253], [-4.01, -8.019, 4.253], [-8.019, -8.019, 4.253], [-4.033, -2.0, 5.694], [-8.038, -10.023, 5.691], [-8.002, -2.007, 5.694], [-3.989, -10.03, 5.692], [-4.01, -6.014, 5.655], [-8.02, -6.014, 5.65], [-10.021, -6.05, 7.044], [-6.02, -5.968, 7.044], [-6.014, -10.008, 7.068], [-2.009, -2.012, 7.072], [-10.022, -10.039, 7.155], [-6.018, -1.984, 7.162], [-6.005, -7.952, 8.449], [-2.019, -4.07, 8.454], [-2.006, 0.005, 8.488], [-10.014, -7.995, 8.555], [-6.025, -4.031, 8.565], [-10.025, -12.024, 8.653], [-4.042, -7.953, 9.9], [-7.961, -8.004, 9.906], [-8.086, -4.011, 9.911], [-3.978, -4.074, 9.916], [-4.086, -11.949, 9.999], [-3.935, -0.066, 10.001], [-8.358, -2.003, 11.325], [-7.678, -10.005, 11.326], [-4.373, -9.857, 11.376], [-3.647, -2.156, 11.378], [-8.031, -6.01, 11.434], [-3.98, -6.026, 11.652], [-8.765, -9.533, 13.326], [-7.288, -2.455, 13.333], [-11.162, -9.574, 13.324], [-4.893, -2.412, 13.322], [-1.952, -2.344, 13.36], [-6.073, -9.654, 13.359], [-4.968, -7.365, 13.406], [-3.078, -4.616, 13.411], [-7.412, -7.305, 13.438], [-9.938, -7.09, 13.41], [-7.348, -12.018, 13.433], [-8.64, -4.682, 13.44], [-4.692, -11.999, 13.435], [-6.107, -4.9, 13.417], [-10.03, -12.01, 13.522], [-4.01, -8.41, 15.406], [-4.022, -3.579, 15.409], [-8.038, -10.778, 15.441], [-8.012, -1.215, 15.444], [-2.672, -5.967, 15.425], [-5.358, -6.023, 15.429], [-8.023, -5.996, 15.465], [-2.655, -1.169, 15.442], [-5.376, -10.82, 15.444], [-9.395, -8.378, 15.464], [-6.652, -3.61, 15.466], [-10.694, -10.766, 15.465], [-5.356, -1.222, 15.467], [-6.661, -8.436, 15.482], [-1.367, -3.551, 15.485], [-1.36, -1.153, 17.527], [-9.384, -10.789, 17.531], [-5.355, -8.378, 17.524], [-9.389, -5.966, 17.527], [-5.361, -3.572, 17.524], [-2.674, -3.617, 17.527], [-6.665, -1.207, 17.534], [-6.671, -10.841, 17.528], [-10.687, -8.423, 17.523], [-6.66, -6.027, 17.53], [-8.022, -3.592, 17.537], [-4.013, -1.183, 17.532], [-4.018, -10.81, 17.531], [-8.027, -8.401, 17.534], [-4.015, -5.996, 17.516], [-4.692, -2.387, 19.594], [-4.692, -12.012, 19.595], [-8.702, -9.606, 19.591], [-4.691, -7.195, 19.589], [-8.703, -4.794, 19.593], [-7.347, -2.39, 19.596], [-7.347, -12.014, 19.597], [-3.338, -9.608, 19.593], [-7.349, -7.2, 19.593], [-3.34, -4.799, 19.593], [-2.01, -2.39, 19.593], [-10.03, -12.013, 19.602], [-6.02, -9.607, 19.591], [-10.031, -7.2, 19.592], [-6.019, -4.796, 19.594], [-4.015, -3.594, 21.655], [-8.025, -1.189, 21.656], [-8.026, -10.81, 21.653], [-4.017, -8.403, 21.65], [-8.025, -5.998, 21.654], [-1.362, -3.617, 21.661], [-5.372, -1.214, 21.665], [-5.371, -10.836, 21.659], [-9.381, -8.429, 21.656], [-5.369, -6.023, 21.657], [-2.66, -1.161, 21.662], [-10.681, -10.783, 21.662], [-6.668, -8.377, 21.657], [-2.658, -5.972, 21.659], [-6.669, -3.568, 21.661], [-1.362, -1.172, 23.738], [-9.382, -10.791, 23.734], [-5.372, -8.383, 23.733], [-9.38, -5.968, 23.735], [-5.369, -3.566, 23.737], [-2.657, -3.623, 23.743], [-6.67, -1.222, 23.745], [-6.668, -10.836, 23.734], [-10.679, -8.431, 23.73], [-6.666, -6.025, 23.73], [-8.025, -3.595, 23.746], [-4.017, -1.193, 23.747], [-4.015, -10.814, 23.745], [-8.025, -8.404, 23.737], [-4.014, -5.997, 23.74], [-4.688, -2.41, 25.817], [-4.692, -12.025, 25.799], [-8.703, -9.602, 25.792], [-4.696, -7.194, 25.792], [-8.701, -4.801, 25.81], [-7.345, -2.409, 25.819], [-7.345, -12.018, 25.79], [-3.337, -9.602, 25.798], [-7.355, -7.188, 25.792], [-3.34, -4.796, 25.812], [-2.011, -2.4, 25.814], [-10.03, -12.016, 25.808], [-6.019, -9.609, 25.802], [-10.032, -7.201, 25.793], [-6.02, -4.8, 25.796]]}, "structure_relaxed_in_r2scan": {"lattice_angstrom": [[-8.019, 0.0, 0.0], [-4.01, -12.029, 0.0], [-0.012, -0.299, 43.716]], "species": ["V", "V", "Si", "Si", "V", "Si", "Si", "Si", "Si", "Si", "Si", "Si", "Si", "V", "V", "Si", "Si", "Si", "Si", "V", "Si", "Si", "V", "V", "V", "V", "Si", "Si", "Si", "Si", "As", "As", "As", "As", "As", "As", "As", "As", "Ga", "Ga", "Ga", "Ga", "Ga", "Ga", "As", "As", "As", "As", "As", "As", "Ga", "Ga", "Ga", "Ga", "Ga", "Ga", "As", "As", "As", "As", "As", "As", "Ga", "Ga", "Ga", "Ga", "Ga", "Ga", "As", "As", "As", "As", "As", "As", "Ga", "Ga", "Ga", "Ga", "Ga", "Ga", "As", "As", "As", "As", "As", "As", "Ga", "Ga", "Ga", "Ga", "Ga", "Ga", "As", "As", "As", "As", "As", "As", "Ga", "Ga", "Ga", "Ga", "Ga", "Ga", "As", "As", "As", "As", "As", "As", "Ga", "Ga", "Ga", "Ga", "Ga", "Ga", "As", "As", "As", "As", "As", "As", "Ga", "Ga", "Ga", "Ga", "Ga", "Ga", "As", "As", "As", "As", "As", "As", "Si", "Si", "Si", "Si", "V", "V", "Si", "Si", "Si", "V", "Si", "Si", "Si", "V", "V", "V", "V", "V", "V", "Si", "Si", "V", "Si", "Si", "Si", "Si", "Si", "Si", "Si", "Si", "Si", "Si", "Si", "Si", "Si", "Si", "Si", "Si", "Si", "Si", "V", "V", "V", "V", "V", "Si", "Si", "Si", "Si", "Si", "Si", "Si", "Si", "Si", "Si", "V", "V", "V", "V", "V", "V", "V", "V", "V", "V", "Si", "Si", "Si", "Si", "Si", "Si", "Si", "Si", "Si", "Si", "Si", "Si", "Si", "Si", "Si", "Si", "Si", "Si", "Si", "Si", "V", "V", "V", "V", "V", "Si", "Si", "Si", "Si", "Si", "Si", "Si", "Si", "Si", "Si", "V", "V", "V", "V", "V"], "cartesian_positions_angstrom": [[-8.022, -10.505, -15.826], [-4.007, -8.079, -15.838], [-9.36, -8.114, -15.822], [-6.67, -8.031, -15.818], [-8.016, -0.931, -15.801], [-2.66, -5.679, -15.821], [-5.352, -5.738, -15.822], [-5.337, -0.904, -15.785], [-2.65, -0.833, -15.785], [-10.716, -10.488, -15.778], [-6.646, -3.316, -15.793], [-1.368, -3.38, -15.793], [-5.35, -10.563, -15.779], [-8.014, -5.695, -15.785], [-4.009, -3.338, -15.747], [-9.372, -10.196, -13.802], [-6.66, -10.156, -13.792], [-6.624, -1.254, -13.787], [-1.376, -1.28, -13.784], [-4.005, -5.793, -13.766], [-10.648, -8.033, -13.754], [-5.372, -8.024, -13.75], [-3.998, -0.974, -13.738], [-8.019, -3.358, -13.723], [-8.018, -8.055, -13.702], [-4.017, -10.262, -13.702], [-9.429, -5.749, -13.711], [-6.605, -5.702, -13.703], [-5.348, -3.415, -13.625], [-2.665, -3.408, -13.62], [-5.936, -11.685, -12.211], [-10.089, -11.69, -12.178], [-3.994, -2.359, -11.604], [-8.002, -2.635, -11.415], [-4.01, -9.135, -11.324], [-8.009, -6.511, -11.347], [-4.004, -6.545, -11.317], [-8.032, -9.014, -11.292], [-6.009, -2.074, -10.072], [-1.984, -2.052, -10.082], [-10.045, -9.83, -9.965], [-6.004, -9.83, -9.977], [-5.959, -6.121, -9.879], [-2.049, -6.118, -9.883], [-6.03, -11.994, -8.654], [-10.007, -12.001, -8.654], [-5.998, -4.038, -8.562], [-2.002, -4.027, -8.574], [-10.015, -8.0, -8.335], [-6.024, -8.006, -8.338], [-12.028, -12.031, -7.193], [-8.019, -12.036, -7.171], [-8.015, -4.017, -7.134], [-3.999, -4.027, -7.12], [-4.01, -8.013, -6.982], [-8.019, -8.016, -6.968], [-8.019, -5.979, -5.642], [-8.019, -1.998, -5.715], [-4.008, -5.987, -5.637], [-4.008, -2.005, -5.707], [-8.019, -10.07, -5.661], [-4.009, -10.068, -5.67], [-6.015, -10.024, -4.253], [-6.015, -6.015, -4.253], [-10.024, -10.024, -4.253], [-10.024, -6.015, -4.253], [-2.005, -2.005, -4.253], [-6.015, -2.005, -4.253], [-6.015, -8.019, -2.835], [-6.015, -4.01, -2.835], [-10.024, -8.019, -2.835], [-2.005, -4.01, -2.835], [-2.005, 0.0, -2.835], [-6.015, 0.0, -2.835], [-4.01, -12.029, -1.418], [-4.01, -8.019, -1.418], [-8.019, -12.029, -1.418], [-8.019, -8.019, -1.418], [-8.019, -4.01, -1.418], [-4.01, -4.01, -1.418], [-4.01, -10.024, 0.0], [-4.01, -6.015, 0.0], [-8.019, -10.024, 0.0], [-8.019, -6.015, 0.0], [-8.019, -2.005, 0.0], [-4.01, -2.005, 0.0], [-6.015, -2.005, 1.418], [-10.024, -10.024, 1.418], [-2.005, -2.005, 1.418], [-6.015, -10.024, 1.418], [-6.015, -6.015, 1.418], [-2.005, -6.015, 1.418], [-10.024, -12.029, 2.835], [-10.024, -8.019, 2.835], [-6.015, -12.029, 2.835], [-6.015, -8.019, 2.835], [-6.015, -4.01, 2.835], [-2.005, -4.01, 2.835], [-4.01, -4.01, 4.253], [-8.019, -12.029, 4.253], [-8.019, -4.01, 4.253], [-4.01, -12.029, 4.253], [-4.01, -8.019, 4.253], [-8.019, -8.019, 4.253], [-4.029, -2.001, 5.684], [-8.032, -10.019, 5.68], [-8.011, -2.01, 5.682], [-3.994, -10.028, 5.684], [-4.012, -6.014, 5.655], [-8.022, -6.014, 5.637], [-10.014, -6.044, 7.041], [-6.031, -5.978, 7.041], [-6.015, -10.018, 7.075], [-2.011, -2.007, 7.077], [-10.019, -10.037, 7.135], [-6.024, -1.988, 7.138], [-6.004, -7.956, 8.445], [-2.027, -4.067, 8.45], [-2.008, 0.004, 8.49], [-9.984, -7.995, 8.528], [-6.061, -4.029, 8.534], [-10.028, -12.025, 8.608], [-4.008, -7.962, 9.869], [-7.952, -8.023, 9.931], [-8.097, -3.995, 9.932], [-4.021, -4.062, 9.882], [-4.059, -11.922, 9.989], [-3.968, -0.094, 9.988], [-8.364, -1.949, 11.3], [-7.689, -10.066, 11.3], [-4.368, -9.844, 11.35], [-3.665, -2.169, 11.351], [-8.032, -6.01, 11.413], [-3.995, -6.02, 11.655], [-8.757, -9.549, 13.308], [-7.296, -2.453, 13.309], [-11.13, -9.598, 13.294], [-4.925, -2.407, 13.294], [-1.954, -2.349, 13.348], [-6.078, -9.655, 13.348], [-5.0, -7.365, 13.384], [-3.035, -4.635, 13.389], [-7.392, -7.326, 13.413], [-9.895, -7.088, 13.452], [-7.348, -12.018, 13.406], [-8.659, -4.677, 13.415], [-4.694, -12.014, 13.408], [-6.156, -4.909, 13.458], [-10.031, -12.015, 13.551], [-3.99, -8.393, 15.394], [-4.047, -3.61, 15.395], [-8.059, -10.808, 15.431], [-7.997, -1.196, 15.433], [-2.681, -5.974, 15.419], [-5.354, -6.031, 15.418], [-8.027, -6.002, 15.426], [-2.655, -1.166, 15.419], [-5.382, -10.837, 15.418], [-9.385, -8.419, 15.464], [-6.67, -3.585, 15.465], [-10.695, -10.77, 15.472], [-5.36, -1.234, 15.472], [-6.649, -8.432, 15.47], [-1.387, -3.571, 15.471], [-1.376, -1.142, 17.52], [-9.391, -10.772, 17.533], [-5.364, -8.374, 17.521], [-9.395, -5.955, 17.522], [-5.378, -3.562, 17.522], [-2.672, -3.629, 17.523], [-6.664, -1.23, 17.534], [-6.661, -10.861, 17.518], [-10.678, -8.439, 17.52], [-6.659, -6.047, 17.523], [-8.036, -3.588, 17.542], [-4.008, -1.196, 17.531], [-4.028, -10.809, 17.529], [-8.021, -8.412, 17.541], [-4.018, -6.001, 17.504], [-4.709, -2.392, 19.604], [-4.709, -12.019, 19.609], [-8.715, -9.611, 19.604], [-4.705, -7.2, 19.599], [-8.72, -4.8, 19.603], [-7.34, -2.391, 19.606], [-7.336, -12.012, 19.609], [-3.327, -9.611, 19.6], [-7.337, -7.202, 19.601], [-3.332, -4.802, 19.601], [-2.018, -2.392, 19.598], [-10.033, -12.015, 19.604], [-6.019, -9.612, 19.596], [-10.032, -7.204, 19.597], [-6.023, -4.798, 19.599], [-4.019, -3.595, 21.682], [-8.027, -1.193, 21.688], [-8.027, -10.81, 21.686], [-4.018, -8.405, 21.674], [-8.03, -6.002, 21.676], [-1.374, -3.634, 21.676], [-5.382, -1.231, 21.683], [-5.382, -10.852, 21.677], [-9.392, -8.446, 21.675], [-5.383, -6.041, 21.672], [-2.653, -1.15, 21.68], [-10.674, -10.772, 21.68], [-6.662, -8.369, 21.672], [-2.654, -5.963, 21.673], [-6.665, -3.555, 21.679], [-1.372, -1.152, 23.775], [-9.392, -10.778, 23.772], [-5.382, -8.369, 23.762], [-9.393, -5.953, 23.764], [-5.383, -3.547, 23.772], [-2.654, -3.636, 23.77], [-6.665, -1.233, 23.781], [-6.66, -10.85, 23.773], [-10.676, -8.453, 23.762], [-6.665, -6.043, 23.759], [-8.029, -3.596, 23.77], [-4.021, -1.189, 23.775], [-4.015, -10.816, 23.772], [-8.028, -8.407, 23.762], [-4.019, -6.0, 23.762], [-4.695, -2.412, 25.866], [-4.702, -12.023, 25.845], [-8.717, -9.6, 25.836], [-4.716, -7.197, 25.823], [-8.72, -4.801, 25.845], [-7.334, -2.412, 25.854], [-7.331, -12.019, 25.839], [-3.326, -9.61, 25.844], [-7.348, -7.19, 25.831], [-3.334, -4.787, 25.842], [-2.01, -2.398, 25.855], [-10.025, -12.018, 25.864], [-6.019, -9.603, 25.85], [-10.039, -7.205, 25.826], [-6.024, -4.802, 25.829]]}}], "notes_on_the_results": {"notes": ["in cell 1 the two interfaces together are rich in the semiconductor's anions, as the search could choose among a face's endings and add atoms; a real contact with fewer to draw on could have another barrier", "the search could add or remove atoms at the chemical potentials given, as if from a reservoir, and the interface energy includes what that gained; had the two crystals been their only source, with pure elements left over, the same cells would give 1.98 J/m², or less if those elements reacted in turn", "the calculated gap is 0.2 to 0.4 eV narrower than the measured one"]}, "run_times": ["structure search with the learned potential PET-MAD (239 atoms): 738 s on 16 vCPUs (Intel Xeon).", "r²SCAN relaxation in our DFT code (239 atoms): 247 s on 60 vCPUs (AMD EPYC).", "r²SCAN single point in our DFT code (239 atoms): 526 s on 60 vCPUs (AMD EPYC)."]}